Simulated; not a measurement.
{"formula": "AgCr2Se4", "space_group": "Fd-3m", "property": "relaxed structure and formation energy", "method": {"name": "r²SCAN", "program": "dft", "known_error": "On magnetic metals in our tests, it missed measured formation enthalpies by 0.08 eV per atom and volumes by 2% on average. Its competing phases and elements may have used any of our builds. Put on one zero, their energies agreed within 0.13 meV per atom in nine of ten, but about one magnetic run in fifty ended in another state."}, "notes": ["A learned potential took the relaxation's first steps, and DFT finished it. No distortion of lower symmetry was looked for, except any that an order of spins or orbitals brings, so the crystal may be unstable against one.", "The hull is built from a list of measured and predicted phases of these elements, in the same method. Most of those were relaxed by a learned potential and then loosely by DFT, which in a few left the potential's cell as it was.", "In our tests the cohesive energies of 22 transition metals missed by 0.4 eV per atom on average, and a compound carries its elements' errors in proportion.", "The states at the Fermi level are averaged over about 0.1 eV.", "The formation energy is relative to fcc Ag, antiferromagnetic bcc Cr and trigonal Se.", "Our list of phases has no other structure of this formula, so none was compared.", "Without a U, r²SCAN can turn an insulating sulfide or selenide with moments into a metal, as r²SCAN did GaV₄S₈ in our tests, though most such metals had no gap in HSE06 either.", "r²SCAN can give a metal moments that are too large, or that the real one lacks, and can choose the wrong order."], "values": {"formation_energy_eV_per_atom": -0.652, "energy_above_hull_meV_per_atom": 0, "cohesive_energy_eV_per_atom": 3.5, "band_gap_eV": 0.0, "states_at_fermi_level_per_eV_per_atom": 0.39, "unenhanced_sommerfeld_coefficient_mJ_per_K2_per_mol_of_atoms": 0.92, "density_g_per_cm3": 5.77, "volume_Å3_per_atom": 21.71, "magnetic_order": "ferromagnetic", "kind_of_order_is_decided_in_this_method": true, "net_moment_μB_per_formula_unit": 5.37, "dimensions_of_bonding": 3, "is_polar": false, "nearest_neighbours_Å": {"Cr–Se": 2.53, "Ag–Se": 2.56}, "neighbours": {"Ag": "4 Se at 2.56 Å [AgSe₄ tetrahedron]", "Cr": "6 Se at 2.53 Å [CrSe₆ octahedron, angles 83 to 97°]", "Se": "3 Cr at 2.53 Å and 1 Ag at 2.56 Å"}, "shortest_distances_of_other_pairs_Å": {"Cr–Cr": 3.77}, "lowest_mixture_of_other_formulas": [{"formula": "Cr2Se3", "space_group": "R-3", "share_of_atoms": 0.476, "formation_energy_eV_per_atom": -0.834, "structure_is_from": "the Materials Project"}, {"formula": "AgCrSe2", "space_group": "R3m", "share_of_atoms": 0.381, "formation_energy_eV_per_atom": -0.58, "structure_is_from": "the Materials Project"}, {"formula": "AgSe2", "space_group": "Pnnm", "share_of_atoms": 0.143, "formation_energy_eV_per_atom": -0.088, "structure_is_by_analogy": true}], "energy_above_that_mixture_meV_per_atom": -22}, "structure": {"origin_choice": 2, "cell": {"a": 10.673}, "sites": [["Ag", "8a", 0.125, 0.125, 0.125], ["Cr", "16d", 0.5, 0.5, 0.5], ["Se", "32e", 0.2634, 0.2634, 0.2634]], "relaxed_in": "r²SCAN", "before_relaxation": {"source": "a calculated one, made by putting other elements into a structure from the Materials Project or the Crystallography Open Database and relaxing it with the learned potential PET-OMat", "space_group": "Fd-3m", "origin_choice": 2, "cell": {"a": 10.701}, "sites": [["Ag", "8a", 0.125, 0.125, 0.125], ["Cr", "16d", 0.5, 0.5, 0.5], ["Se", "32e", 0.264, 0.264, 0.264]]}}, "notes_on_the_results": {"notes": ["Through its 4 Se, Ag shares corners with 12 Cr. Through its 6 Se, Cr shares edges with 6 Cr, and corners with 6 Ag.", "The relaxed crystal is itself among the listed phases, one built by analogy with a form of CuCr₂Se₄."]}, "run_times": {"relaxation_and_ground_state": ["The learned potential PET-OMat, first guess at the structure, which DFT may not use (14 atoms): 10 s on 4 vCPUs (AMD EPYC).", "r²SCAN single point, 4 runs (14 atoms): from 11 s (3×3×3 k-mesh, spin-polarised) to 17 s (128 k-points, spin-polarised, light settings) on 4 vCPUs (AMD EPYC), summing to 52 s.", "r²SCAN single point, 6 runs (spin-polarised): from 10 s (14 atoms, 5×5×5 k-mesh, light settings) to 48 s (28 atoms, 196 k-points) on 16 vCPUs (AMD EPYC), summing to 2.7 min.", "r²SCAN relaxation, 2 runs (spin-polarised): 14 s (14 atoms, 5×5×5 k-mesh, 5 steps) and 35 s (28 atoms, 64 k-points, 4 steps) on 16 vCPUs (AMD EPYC).", "r²SCAN single point with band energies (14 atoms, 7×7×7 k-mesh, bands at 47 k-points, spin-polarised): 18 s on 16 vCPUs (AMD EPYC).", "Together these used 65 vCPU-minutes."]}}